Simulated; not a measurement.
{"compound": "Zr(C11H20N3)(iPr-guan)(NMe2)2", "formula": "C24H52N8Zr", "g_per_mol": 544.0, "ligands_with_charges_guessed_from_their_bond_lengths": {"C11H20N3": "CC(C)(C)n1ccn(C(C)(C)C)c1=[N-], bound by 1 N in the start", "iPr-guan": "CC(C)N=C(N(C)C)[N-]C(C)C, bound by 2 N in the start", "NMe2": "C[N-]C, bound by 1 N in the start"}, "crystal": "This packing is hypothetical. The start is the measured structure of Ti(C11H20N3)(iPr-guan)(NMe2)2 (at 150 K, Naktode et al., 2016, doi:10.1021/acs.inorgchem.5b02302; COD 4344723), with its Ti replaced by Zr. A real crystal of the compound, if there is one, may pack or join in another way, which would probably make it less volatile. As it's used here, it's in P2_12_12_1 and is made of molecules, with 4 C24H52N8Zr in a primitive cell.", "method": "Plane-wave PAW DFT in VASP 6.6.1, at 520 eV, without spin–orbit coupling. rev-vdW-DF2 relaxed the crystal, with its cell and in its starting symmetry unless a mode at Γ proved clearly unstable, and the free molecule. r²SCAN-D4, r²SCAN+rVV10 and, in all but the dearest crystals, PBE0-D4 are single points on those structures. The compound is taken to stay this crystal and to evaporate whole: melting, other crystal forms, the loss of a ligand and decomposition weren't calculated, so a value doesn't show that it can be sublimed. Each molecule is in a cube that keeps it over 9 Å from its images, with a dipole correction. The crystal's k-mesh is 2×1×1 for its energies, in a primitive cell of 11.4×14.4×18.1 Å, and repeats over at least 10.5 Å for its relaxation. PBE0's exact exchange is cut off at 7 Å in both phases. No larger or smaller molecule was tried in the vapour. Its vibrations weren't calculated, so it has no vapour pressure, and the crystal's stability is untested.", "known_errors": ["In a check against measurements, rev-vdW-DF2 met our marks for enthalpies and temperatures, but missed our mark for changes between like compounds. They're mostly halides, carbonyls, cyclopentadienyls and β-diketonates, with no amide or alkoxide. Some vibrations, single points and gases' shapes were redone after its first scores.", "On 69 measured crystals the enthalpy's mean error was 13% in rev-vdW-DF2, 13% in r²SCAN-D4, 19% in r²SCAN+rVV10 and 11% in PBE0-D4, with biases of +8%, +3%, +17% and +3%. Part of that is the measurements', as two of one compound differ by 13% on average, in the 39 that have several. In rev-vdW-DF2 the change between 92 like pairs was off by 14 kJ/mol (81% of its mean size), with the right sign in 40 of the 53 changes of 10 kJ/mol or more.", "On 29, the kelvins at which a measured pressure is reached were off by 8%, 12%, 8% and 12%, in that order of methods, and the pressures by a mean 1.0, 1.6, 1.0 and 1.7 powers of ten. For the 16 metal-organics, hypothetical packings included, log10 of the calculated pressure over the measured one averaged +1.2, +1.9, +0.1 and +2.4, and 9 M(acac)3's entropies of sublimation were 12 to 20% too high, which r²SCAN+rVV10's high enthalpies offset.", "Hypothetical packings were off by 24% in 25 enthalpies and 15% in 6 temperatures, in rev-vdW-DF2. The worst temperature, ZrBr4's, was off by -44%.", "A second DFT program, our DFT code, repeated 44 early crystals' static energies on the same structures. It differed by a mean 1.5% in r²SCAN+rVV10, but was always lower in rev-vdW-DF2: by 4 to 7% for compounds with carbon, and by up to 18% for halides.", "In small crystals, 680 eV (six tested) or finer grids (five) moved the static energies by 0.6% at most. Another 3 Å on the least vacuum and the mesh's least repeat (eleven) moved them by up to 0.3%, or 2% in SbI3. A larger cell for the vibrations moved six crystals' entropies by up to 1.6%, and their lowest optical modes by up to 7%, but in 39 whose first cell had forces of over 0.04 eV/Å it moved the entropy by up to 6%, and in 17 of those a low mode by 10 to 58%. ", "For a random 30 early molecules of over 35 atoms, a longer search of the gas's shapes, from another seed, gained at most 0.6 kJ/mol (0.3% of the static energy). "], "spin": {"net_unpaired_electrons": "0", "about": "No other spin of the crystal's own molecule was calculated."}, "sublimation": [{"change": "Zr(C11H20N3)(iPr-guan)(NMe2)2, crystal → Zr(C11H20N3)(iPr-guan)(NMe2)2, gas", "static_energy_kJ_per_mol": {"rev-vdW-DF2": 148.5, "r²SCAN-D4": 128.7, "r²SCAN+rVV10": 153.1, "PBE0-D4": 119.3, "range": "33.8 kJ/mol, 25% of their mean size"}, "enthalpy_at_298_K_kJ_per_mol_guessed_as_2RT_less": {"rev-vdW-DF2": 143.5, "r²SCAN-D4": 123.7, "r²SCAN+rVV10": 148.2, "PBE0-D4": 114.4, "range": "33.8 kJ/mol, 26% of their mean size"}}], "parts_of_the_first_static_energy_kJ_per_mol": {"parting_the_rigid_molecules_in_rev-vdW-DF2": 155.6, "their_relaxing_in_the_gas_in_rev-vdW-DF2": -7.2, "the_D4_term_of_r²SCAN-D4": 94.3, "the_D4_term_of_PBE0-D4": 142.6}, "in_rev-vdW-DF2": {"mean_bonds_Å": {"relaxed_crystal": {"Zr–N": 2.158}, "gas": {"Zr–N": 2.162}}, "crystal": {"density_g_per_cm3": 1.215, "short_contacts_between_molecules_Å": {"H···H": 2.08, "C···H": 2.74, "C···C": 3.38}, "space_group": "P2_12_12_1", "hall_symbol": "P 2ac 2ab", "cell_Å_and_degrees": [11.398, 14.378, 18.144, 90.0, 90.0, 90.0], "fractional_sites": "Zr 0.7332 0.0682 0.2293; N 0.5633 0.0975 0.2326; N 0.3781 0.0979 0.2982; N 0.3720 0.1201 0.1771; N 0.8924 0.1647 0.4183; N 0.8336 0.1088 0.1366; N 0.7245 0.9270 0.1976; N 0.8020 0.0467 0.3446; N 0.8174 0.1896 0.2951; C 0.2616 0.1082 0.2775; C 0.2578 0.1217 0.2035; C 0.4503 0.1048 0.2356; C 0.9867 0.2320 0.4172; C 0.8397 0.1455 0.4895; C 0.7969 0.0895 0.0619; C 0.9478 0.1522 0.1371; C 0.6252 0.8650 0.2078; C 0.8247 0.8768 0.1691; C 0.8009 0.8801 0.3752; C 0.9911 0.9631 0.3507; C 0.7599 0.3244 0.2228; C 0.7365 0.3312 0.3590; C 0.3147 0.0755 0.4270; C 0.4742 0.9771 0.3744; C 0.5096 0.1472 0.3996; C 0.2980 0.1419 0.0503; C 0.4641 0.0340 0.0751; C 0.4917 0.2086 0.0879; C 0.8665 0.9720 0.3819; C 0.8115 0.2913 0.2962; C 0.4195 0.0747 0.3741; C 0.4071 0.1263 0.0981; C 0.8378 0.1360 0.3537; H 0.1897 0.1066 0.3163; H 0.1824 0.1337 0.1686; H 0.0295 0.2311 0.3630; H 0.0523 0.2126 0.4595; H 0.9579 0.3042 0.4292; H 0.8062 0.2108 0.5145; H 0.9034 0.1149 0.5284; H 0.7653 0.0978 0.4829; H 0.7107 0.0550 0.0609; H 0.8601 0.0428 0.0326; H 0.7903 0.1539 0.0281; H 0.9498 0.2184 0.1049; H 0.0155 0.1062 0.1114; H 0.9757 0.1684 0.1939; H 0.6423 0.8091 0.2490; H 0.6028 0.8288 0.1555; H 0.5470 0.9039 0.2258; H 0.8976 0.9250 0.1567; H 0.8026 0.8387 0.1175; H 0.8580 0.8232 0.2084; H 0.7120 0.8857 0.3985; H 0.8490 0.8256 0.4055; H 0.7933 0.8589 0.3172; H 0.9883 0.9461 0.2914; H 0.0407 0.9076 0.3789; H 0.0395 0.0288 0.3576; H 0.8102 0.2977 0.1757; H 0.7593 0.4011 0.2208; H 0.6688 0.2991 0.2176; H 0.6440 0.3107 0.3516; H 0.7412 0.4078 0.3573; H 0.7652 0.3079 0.4139; H 0.3475 0.0620 0.4831; H 0.2502 0.0210 0.4137; H 0.2700 0.1436 0.4276; H 0.4108 0.9249 0.3549; H 0.5527 0.9749 0.3394; H 0.5003 0.9588 0.4311; H 0.5832 0.1511 0.3608; H 0.5437 0.1271 0.4542; H 0.4687 0.2163 0.4042; H 0.2352 0.0839 0.0550; H 0.2531 0.2073 0.0640; H 0.3260 0.1461 0.9923; H 0.4938 0.0393 0.0175; H 0.4000 0.9769 0.0787; H 0.5394 0.0172 0.1105; H 0.5159 0.2147 0.0292; H 0.5719 0.1991 0.1206; H 0.4490 0.2739 0.1049; H 0.8742 0.9879 0.4412; H 0.9012 0.3210 0.3009"}, "gas": {"Zr(C11H20N3)(iPr-guan)(NMe2)2": {"search": "The learned potential OrbMol-v2 relaxed 40 shaken starts, with any groups turned, and no other isomer tried. DFT relaxed the shape that it has in the crystal's start, and the potential's lowest. The second ended lower, by 0.4 kJ/mol.", "ligand_atoms_at_bonding_distance": "Zr has 5 N", "dipole_D": 4.69, "structure_Å": "Zr -0.398 -0.632 0.834; N 0.131 -0.425 -1.077; N 0.918 -1.382 -3.164; N 0.397 0.777 -3.162; N 0.337 3.176 2.187; N 0.426 -2.201 1.969; N -2.274 -1.562 0.600; N -1.090 1.356 1.577; N 1.096 0.900 1.859; C 1.135 -0.884 -4.441; C 0.819 0.434 -4.440; C 0.447 -0.355 -2.326; C 1.269 3.648 3.190; C -0.424 4.208 1.511; C 1.000 -2.088 3.294; C 0.384 -3.585 1.539; C -3.117 -1.421 -0.574; C -2.920 -2.401 1.591; C -3.478 1.862 1.301; C -2.587 0.951 3.483; C 3.319 0.818 2.958; C 3.093 0.429 0.510; C 1.612 -3.623 -3.922; C 2.120 -2.861 -1.603; C -0.276 -3.354 -2.312; C 0.000 3.085 -3.932; C 0.844 2.652 -1.623; C -1.525 2.032 -2.257; C -2.292 1.836 2.264; C 2.521 1.205 1.703; C 1.091 -2.797 -2.741; C -0.069 2.125 -2.739; C 0.138 1.829 1.904; H 1.503 -1.492 -5.256; H 0.872 1.143 -5.255; H 1.650 2.804 3.773; H 0.746 4.335 3.883; H 2.125 4.197 2.753; H 0.266 4.928 1.031; H -1.069 4.776 2.209; H -1.052 3.755 0.735; H 2.050 -2.461 3.330; H 0.429 -2.686 4.039; H 1.005 -1.039 3.626; H -0.174 -4.221 2.262; H 1.401 -4.027 1.445; H -0.118 -3.679 0.564; H -4.101 -0.959 -0.337; H -3.339 -2.410 -1.032; H -2.625 -0.799 -1.338; H -3.880 -1.966 1.950; H -2.265 -2.547 2.464; H -3.165 -3.404 1.176; H -3.279 2.527 0.446; H -4.390 2.210 1.810; H -3.661 0.850 0.910; H -2.792 -0.082 3.162; H -3.464 1.320 4.040; H -1.724 0.936 4.169; H 3.284 -0.273 3.099; H 2.921 1.283 3.872; H 4.374 1.117 2.851; H 2.576 0.679 -0.426; H 2.972 -0.654 0.681; H 4.168 0.642 0.393; H 1.737 -4.662 -3.584; H 2.592 -3.264 -4.273; H 0.906 -3.628 -4.765; H 3.091 -2.470 -1.949; H 1.792 -2.269 -0.739; H 2.258 -3.905 -1.284; H -0.702 -2.766 -1.488; H -0.167 -4.399 -1.984; H -0.978 -3.327 -3.160; H 1.028 3.201 -4.307; H -0.651 2.761 -4.758; H -0.349 4.072 -3.598; H 0.533 3.670 -1.342; H 1.890 2.693 -1.970; H 0.786 2.005 -0.739; H -1.889 3.037 -1.989; H -1.601 1.386 -1.374; H -2.170 1.631 -3.055; H -2.122 2.862 2.640; H 2.657 2.287 1.506"}}}, "run_times": ["r²SCAN single point on a molecule, to choose its spin, in VASP (85 atoms): 76 s on 32 vCPUs (Intel Xeon).", "rev-vdW-DF2 relaxation of a crystal and its cell in VASP (340 atoms): 5,158 s on 32 vCPUs (Intel Xeon).", "single points on a crystal, up to r²SCAN+rVV10, in VASP (340 atoms): 1,154 s on 32 vCPUs (AMD EPYC).", "single points on a crystal, up to PBE0, in VASP (340 atoms): 4,625 s on 32 vCPUs (AMD EPYC).", "rev-vdW-DF2 single point on a molecule in its crystal's shape, in VASP (85 atoms): 169 s on 32 vCPUs (AMD EPYC).", "a search of a molecule's shapes, with the learned potential OrbMol-v2 (85 atoms): 377 s on 8 vCPUs (Intel Xeon).", "rev-vdW-DF2 relaxation of a molecule in VASP, 2 runs (85 atoms): 836 to 1,410 s each on 32 vCPUs (AMD EPYC).", "single points on a molecule, up to r²SCAN+rVV10, in VASP (85 atoms): 898 s on 32 vCPUs (Intel Xeon).", "single points on a molecule, up to PBE0, in VASP (85 atoms): 2,063 s on 32 vCPUs (AMD EPYC)."]}